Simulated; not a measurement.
{"formula": "ScCuSi", "space_group": "P6_3mc", "property": "relaxed structure and formation energy", "method": {"name": "r²SCAN", "program": "dft", "known_error": "On alloys and other crystals with few anions or none in our tests, it missed measured formation enthalpies by 0.05 eV per atom and volumes by 1.5% on average. Its competing phases and elements may have used any of our builds. Put on one zero, their energies agreed within 0.13 meV per atom in nine of ten, but about one magnetic run in fifty ended in another state."}, "notes": ["A learned potential took the relaxation's first steps, and DFT finished it. No distortion of lower symmetry was looked for, except any that an order of spins or orbitals brings, so the crystal may be unstable against one.", "The hull is built from a list of measured and predicted phases of these elements, in the same method. Most of those were relaxed by a learned potential and then loosely by DFT, which in a few left the potential's cell as it was.", "In our tests the cohesive energies of 22 transition metals missed by 0.4 eV per atom on average, and a compound carries its elements' errors in proportion.", "The states at the Fermi level are averaged over about 0.1 eV.", "The formation energy is relative to hcp Sc (ferromagnetic in r²SCAN, unlike the real metal; the moments lower that metal by about 40 meV per Sc atom), fcc Cu and diamond Si."], "caution": "Some of these results are doubtful; see the notes after them.", "structure": {"cell": {"a": 4.073, "c": 6.534}, "sites": [["Sc", "2a", 0, 0, 0], ["Cu", "2b", "1/3", "2/3", 0.195], ["Si", "2b", "1/3", "2/3", 0.7799]], "relaxed_in": "r²SCAN", "before_relaxation": {"source": "a calculated one from the Alexandria database", "space_group": "P6_3mc", "cell": {"a": 4.101, "c": 6.533}, "sites": [["Sc", "2a", 0, 0, 0], ["Cu", "2b", "1/3", "2/3", 0.1992], ["Si", "2b", "1/3", "2/3", 0.7798]]}}, "values": {"formation_energy_eV_per_atom": -0.696, "energy_above_hull_meV_per_atom": 0, "cohesive_energy_eV_per_atom": 4.89, "band_gap_eV": 0.0, "states_at_fermi_level_per_eV_per_atom": 0.12, "unenhanced_sommerfeld_coefficient_mJ_per_K2_per_mol_of_atoms": 0.29, "density_g_per_cm3": 4.83, "volume_Å3_per_atom": 15.64, "magnetic_order": "none", "dimensions_of_bonding": 3, "is_polar": true, "nearest_neighbours_Å": {"Cu–Si": 2.42, "Sc–Cu": 2.67}, "neighbours": {"Sc": "6 Cu (3 at 2.67 and 3 at 3.08 Å), 6 Si (3 at 2.76 and 3 at 2.98 Å) and 2 Sc at 3.27 Å", "Cu": "4 Si (3 at 2.42 and 1 at 2.71 Å) and 6 Sc (3 at 2.67 and 3 at 3.08 Å)", "Si": "4 Cu (3 at 2.42 and 1 at 2.71 Å) and 6 Sc (3 at 2.76 and 3 at 2.98 Å)"}, "lowest_mixture_of_other_formulas": [{"formula": "Sc3Cu4Si4", "space_group": "Immm", "share_of_atoms": 0.367, "formation_energy_eV_per_atom": -0.652, "structure_is_from": "the Materials Project"}, {"formula": "Sc2CuSi2", "space_group": "C2/m", "share_of_atoms": 0.333, "formation_energy_eV_per_atom": -0.744, "structure_is_from": "Alexandria"}, {"formula": "Sc3Cu4Si2", "space_group": "P-62m", "share_of_atoms": 0.3, "formation_energy_eV_per_atom": -0.542, "structure_is_from": "Alexandria"}], "energy_above_that_mixture_meV_per_atom": -46}, "measured": ["Measured on CuScSi (TiNiSi type, Pnma): density 4.81 g/cm³ (X-ray density, X-ray diffraction)."], "notes_on_the_results": {"notes": ["Another structure of this formula, one from the Materials Project in space group P-62m, is level with the crystal, and has nearly the same volume.", "The relaxed crystal is itself among the listed phases, one built by analogy with a form of ScCuSn.", "No lower state came from starting with parallel spins.", "It has no gap, as the valence and conduction bands overlap, by at least 0.62 eV."]}, "run_times": {"relaxation_and_ground_state": ["The learned potential PET-MAD, first guess at the structure, which DFT may not use (6 atoms): 14 s on 4 vCPUs (AMD EPYC).", "r²SCAN single point, 5 runs (6 atoms): from 6 s (486 k-points, light settings) to 13 s (486 k-points, spin-polarised, light settings) on 4 vCPUs (Intel Xeon), summing to 48 s.", "r²SCAN relaxation (6 atoms, 486 k-points, 6 steps): 15 s on 4 vCPUs (Intel Xeon).", "r²SCAN single point with band energies, 3 runs (6 atoms, 600 k-points): from 10 s (bands at 6 k-points) to 16 s (bands at 188 k-points) on 4 vCPUs (Intel Xeon), summing to 37 s.", "r²SCAN single point with band energies (6 atoms, 600 k-points, bands at 606 k-points): 12 s on 16 vCPUs (AMD EPYC).", "Together these used 11 vCPU-minutes."]}}